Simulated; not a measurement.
{"formula": "Ba2InTeS5", "space_group": "Cmc2_1", "property": "Bader charges", "method": {"name": "r²SCAN+rVV10, with Bader's analysis of the density", "program": "our DFT code", "known_error": "In our tests on over 100 crystals, our DFT code's and VASP's mean charges of an element differed by 0.01 e in the median, and by about 0.3 e at most, in perchlorates, where our DFT code's match a calculation with all the electrons."}, "notes": ["Sites are numbered by element in the order of the structure's list, and are given only where an element's atoms differ by 0.05 e or more.", "A Bader charge is not an oxidation state: in a salt it's usually smaller, and in an alloy it also counts how the atoms share the space.", "Our own script averages the atoms' charges, and gives any maximum of the density on a bond between two like atoms of a non-metal or metalloid to those atoms.", "Electrons between the atoms, as in an electride, count as an atom's unless the density has a maximum there.", "The values leave out spin–orbit coupling."], "values": {"mean_charges_e": {"Ba": 1.5, "In": 1.29, "Te": 0.91, "S": -1.04}, "charges_of_unlike_sites_e": {"S1": -1.01, "S2": -0.85, "S3": -1.13, "S4": -1.02, "S5": -1.2}, "mean_basin_volumes_Å3": {"Ba": 26.4, "In": 18.3, "Te": 23.8, "S": 29.9}}, "structure": {"cell": {"a": 4.367, "b": 17.9, "c": 12.502}, "sites": [["Ba", "4a", 0, 0.106, 0], ["Ba", "4a", 0, 0.1362, 0.3829], ["In", "4a", 0, 0.4364, 0.2496], ["Te", "4a", 0, 0.2218, 0.6574], ["S", "4a", 0, 0.0482, 0.6453], ["S", "4a", 0, 0.2826, 0.0519], ["S", "4a", 0, 0.3149, 0.3454], ["S", "4a", 0, 0.3555, 0.6881], ["S", "4a", 0, 0.4869, 0.9121]], "relaxed_in": "r²SCAN+rVV10", "starting_structure": "a calculated one from the Alexandria database"}, "ground_state": {"method": "r²SCAN+rVV10", "program": "our DFT code", "energy_above_hull_meV_per_atom": 62, "magnetic_order": "none"}, "run_times": {"this_property": ["Our DFT code, r²SCAN+rVV10 single point with Bader charges (18 atoms, 180 k-points): 32 s on 16 vCPUs (AMD EPYC)."]}}